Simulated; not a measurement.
{"formula": "RhTi2Se4", "space_group": "C2/m", "property": "orbital make-up of the electronic states", "method": {"name": "r²SCAN, with Löwdin's projections of the states", "program": "our DFT code", "known_error": "In our tests on 61 crystals, our DFT code and VASP agreed within 0.05 eV on a centre and 1 point on a share nine times in ten, but another choice of orbitals often changes a share by 10 to 60% of itself, and typically moves a centre by 0.1 eV, or by 0.3 for an early metal's d and 0.7 for a metal's p."}, "notes": ["Our DFT code projects the states on free atoms' orbitals, made orthogonal by Löwdin's method, and our own script averages over energy, so counts and shares are approximate.", "A shell's centre is the mean energy of the middle 80% of its filled states, over all its element's atoms, and its marks are the means around their 10% and 90% points. Its count includes its share of the bonds, so a formally empty shell has one too.", "Energies are from the Fermi level, and states are counted down to −12 eV, or −17 for Ti 3d and Se 4p. A shell may have gaps between its marks, so its centre is a mean and needn't be a level. Weight in a distant band can pull a mark far out, and the centre too.", "Densities of states are of both spins, and are converged to about 5%, except beside narrow peaks and in dips. Those at the Fermi level are averaged over about 0.1 eV, so beside a steep edge they take in its tail.", "The rest of the states lies in shells that aren't named, such as most elements' outer s, or in no orbital, as between the atoms. Most metals' empty p shells aren't projected on, so their neighbours' counts and shares take in part of that weight.", "These states are calculated without spin–orbit coupling, which would split Se 4p."], "values": {"filled_shells": {"Rh 4d": {"electrons_per_atom": 8.2, "centre_eV": -2.66, "lower_mark_eV": -5.2, "upper_mark_eV": -0.8}, "Ti 3d": {"electrons_per_atom": 2.8, "centre_eV": -2.69, "lower_mark_eV": -7.1, "upper_mark_eV": -0.2}, "Se 4p": {"electrons_per_atom": 4.5, "centre_eV": -4.15, "lower_mark_eV": -6.1, "upper_mark_eV": -1.9}}, "states_at_the_fermi_level_per_eV_per_atom": 0.53, "mean_states_per_eV_per_atom_in_ranges_from_the_fermi_level": {"−1.5 to 0 eV": 0.53, "−0.3 to 0 eV": 0.68, "0 to 0.3 eV": 0.4, "0 to 1.5 eV": 0.92}, "shares_at_the_fermi_level_percent": {"Ti 3d": 52, "Rh 4d": 25, "Se 4p": 19, "the rest": 5}, "states_at_the_fermi_level_per_eV_per_atom_of_its_element": {"Rh 4d": 0.92, "Ti 3d": 0.97, "Se 4p": 0.17}}, "structure": {"cell": {"a": 13.314, "b": 3.599, "c": 6.216, "beta": 116.39}, "sites": [["Rh", "2a", 0, 0, 0], ["Ti", "4i", 0.2543, 0, 0.2712], ["Se", "4i", 0.1171, 0, 0.4548], ["Se", "4i", 0.3723, 0, 0.035]], "relaxed_in": "r²SCAN", "starting_structure": "a calculated one from the Alexandria database"}, "ground_state": {"method": "r²SCAN", "program": "our DFT code", "energy_above_hull_meV_per_atom": 44, "magnetic_order": "none"}, "notes_on_the_results": {"notes": ["Within 1.5 eV of the Fermi level the density of states, per eV and atom and averaged over about 0.1 eV, is highest (1.51) at +1.45 eV. Within 1.5 eV of the Fermi level it is lowest (0.10) at −0.85 eV."]}, "run_times": {"this_property": ["Our DFT code, r²SCAN single point with density of states (7 atoms, 700 k-points, 4,332-point k-mesh for the density of states): 45 s on 16 vCPUs (AMD EPYC)."]}}